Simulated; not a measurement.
{"material": "amorphous Si₀.₆Ti₀.₄O₂ on Ge", "family": "amorphous insulators on silicon, germanium and other cubic channels", "design": {"channel": "Ge", "host": "Si", "guest": "Ti", "share": 0.4, "nitrogen": 0}, "what": "one periodic stack of amorphous Si₀.₆Ti₀.₄O₂ and Ge(001), with two interfaces", "formula": "Ti18Ge88O106Si27", "method": "A stack is periodic, with two abrupt interfaces on Ge(001), and has no native oxide, interlayer, hydrogen or fixed charge. The insulator has just enough extra anions to take the electrons of the faces' cut bonds. The insulator was melted and quenched between the faces by the learned potential PET-MAD, with every mass set to 25 u, under restraints that keep the channel whole, its back bonds free of anions, the anions apart and the film unpolarised. Then r²SCAN relaxed it for up to about eight steps at one k-point, with the channel's inner planes held, and lined up the two sides by the potentials at their atoms. The insulator's edges are medians over 6 cells of the glass alone, which PET-MAD quenched and r²SCAN relaxed. They are from PBE0 with 1/ε∞ of exact exchange, in one snapshot of PET-MAD's zero-point and 300 K vibrations. The channel's edges are HSE06's at r²SCAN's lattice, with the valence edge raised as spin–orbit coupling raises r²SCAN's. The code is our DFT code, but for the channel's lattice and spin–orbit shift and the glass's ε∞, which are VASP's.", "check_against_measurements": {"summary": "This method failed its check, against internal photoemission from one group on 12 channels and photoemission from seven groups on silicon. Between channels, a change in the insulator's conduction edge over the channel's valence edge was 0.68 eV off (root mean square), where 0.5 was allowed and predicting no change gives 0.70. A change of insulator was 0.69 eV off for electrons, against 0.64, and 0.87 for holes, against 0.92. Without silica, both were about twice as far off as predicting no change. Against internal photoemission, the conduction edges of insulators other than silica lay 0.5 eV too low on silicon, on average, and 0.5 eV too high on germanium. Barriers for holes were 0.7 eV too high on average, and Al₂O₃'s and HfO₂'s on silicon 0.9 to 2.3 eV too high. Nine of the alloy channels weren't compared, SiGe among them. The channel's gap, which the barrier for electrons subtracts, is unchecked, as are the density, the permittivity and the bonds.", "properties": {}}, "caveats": ["The potential feels no long-range field, and it sets where the ions near the interface end up, and so the interface's dipole. Melting eight pairs again in r²SCAN moved their mean barriers by up to 0.7 eV, and the standard errors leave that out.", "A stack has a gap if r²SCAN gives it over 0.3 eV at its one k-point. The others are averaged in, and the mean is unsound if they are the majority.", "By our own rule, a cell is partly crystallised if its cations' strongest Bragg peak is over half a perfect crystal's. Glassy ones have 0.15 to 0.4 of it, and some lie between.", "The hybrid's gaps of these glasses can miss those of real films by about 2 eV either way. Silica's is 9.9 eV against a measured 8.9 (Afanas'ev and Stesmans, 2000)."], "this_stack": {"electron_barrier_ev": 1.932, "hole_barrier_ev": 4.516, "r2scan_gap_at_one_k_point_ev": 0.699}, "mean_of_all_stacks": {"electron_barrier_ev": 2.337, "hole_barrier_ev": 4.111, "percent_with_a_gap": 80.0}, "partly_crystallised": false, "strongest_bragg_peak_of_the_cations": 0.297, "mean_atom_of_the_channel_faces": {"bonds_to_insulator_anions": 2.062, "bonds_to_insulator_cations": 0.062, "bonds_along_the_face": 0.0, "share_with_under_four_bonds": 0.0}, "largest_force_left_ev_angstrom": 0.104, "quench_ps": 13.8, "structure_from_learned_potential": {"lattice_angstrom": [[11.361, 0.0, 0.0], [0.0, 11.361, 0.0], [0.0, 0.0, 33.124]], "sites_fractional": [["Ge", 0.9827, 0.9904, 0.427], ["Ge", 0.2399, 0.2649, 0.4239], ["Ge", 0.0029, 0.5267, 0.4297], ["Ge", 0.2192, 0.7389, 0.4311], ["Ge", 0.4723, 0.0105, 0.4229], ["Ge", 0.7391, 0.2339, 0.4238], ["Ge", 0.4939, 0.5097, 0.4383], ["Ge", 0.7656, 0.7816, 0.4297], ["Ge", 0.1142, 0.3916, 0.3847], ["Ge", 0.3682, 0.1455, 0.3809], ["Ge", 0.1248, 0.8797, 0.3863], ["Ge", 0.3686, 0.6292, 0.3907], ["Ge", 0.6143, 0.3802, 0.3902], ["Ge", 0.873, 0.1223, 0.3822], ["Ge", 0.619, 0.8837, 0.3875], ["Ge", 0.8627, 0.6321, 0.3871], ["Ge", 0.0002, 0.2523, 0.3433], ["Ge", 0.2499, 0.0025, 0.3432], ["Ge", 0.9981, 0.7511, 0.3442], ["Ge", 0.252, 0.5049, 0.3439], ["Ge", 0.5042, 0.2586, 0.3422], ["Ge", 0.7465, 0.9977, 0.3422], ["Ge", 0.4984, 0.7495, 0.3459], ["Ge", 0.7454, 0.4989, 0.3455], ["Ge", 0.125, 0.125, 0.3001], ["Ge", 0.375, 0.375, 0.3001], ["Ge", 0.125, 0.625, 0.3001], ["Ge", 0.375, 0.875, 0.3001], ["Ge", 0.625, 0.125, 0.3001], ["Ge", 0.875, 0.375, 0.3001], ["Ge", 0.625, 0.625, 0.3001], ["Ge", 0.875, 0.875, 0.3001], ["Ge", 0.0, 0.0, 0.2572], ["Ge", 0.25, 0.25, 0.2572], ["Ge", 0.0, 0.5, 0.2572], ["Ge", 0.25, 0.75, 0.2572], ["Ge", 0.5, 0.0, 0.2572], ["Ge", 0.75, 0.25, 0.2572], ["Ge", 0.5, 0.5, 0.2572], ["Ge", 0.75, 0.75, 0.2572], ["Ge", 0.125, 0.375, 0.2144], ["Ge", 0.375, 0.125, 0.2144], ["Ge", 0.125, 0.875, 0.2144], ["Ge", 0.375, 0.625, 0.2144], ["Ge", 0.625, 0.375, 0.2144], ["Ge", 0.875, 0.125, 0.2144], ["Ge", 0.625, 0.875, 0.2144], ["Ge", 0.875, 0.625, 0.2144], ["Ge", 0.0, 0.25, 0.1715], ["Ge", 0.25, 0.0, 0.1715], ["Ge", 0.0, 0.75, 0.1715], ["Ge", 0.25, 0.5, 0.1715], ["Ge", 0.5, 0.25, 0.1715], ["Ge", 0.75, 0.0, 0.1715], ["Ge", 0.5, 0.75, 0.1715], ["Ge", 0.75, 0.5, 0.1715], ["Ge", 0.125, 0.125, 0.1286], ["Ge", 0.375, 0.375, 0.1286], ["Ge", 0.125, 0.625, 0.1286], ["Ge", 0.375, 0.875, 0.1286], ["Ge", 0.625, 0.125, 0.1286], ["Ge", 0.875, 0.375, 0.1286], ["Ge", 0.625, 0.625, 0.1286], ["Ge", 0.875, 0.875, 0.1286], ["Ge", 0.0059, 0.0012, 0.0847], ["Ge", 0.2549, 0.2457, 0.0826], ["Ge", 0.0064, 0.4974, 0.0872], ["Ge", 0.2534, 0.7497, 0.0849], ["Ge", 0.5058, 0.0001, 0.0853], ["Ge", 0.7471, 0.2508, 0.0849], ["Ge", 0.505, 0.4995, 0.0854], ["Ge", 0.7454, 0.7513, 0.0863], ["Ge", 0.1306, 0.3801, 0.0423], ["Ge", 0.3943, 0.1276, 0.0385], ["Ge", 0.1456, 0.8861, 0.0409], ["Ge", 0.3815, 0.6245, 0.0432], ["Ge", 0.6321, 0.3831, 0.0404], ["Ge", 0.8742, 0.1254, 0.0442], ["Ge", 0.6111, 0.8615, 0.042], ["Ge", 0.8782, 0.6228, 0.0486], ["Ge", 0.9892, 0.2649, 0.0045], ["Ge", 0.3084, 0.9712, 0.9945], ["Ge", 0.9876, 0.7707, 0.0116], ["Ge", 0.2699, 0.4916, 0.9981], ["Ge", 0.4863, 0.2901, 0.9954], ["Ge", 0.7644, 0.9757, 0.0057], ["Ge", 0.4836, 0.7309, 0.9881], ["Ge", 0.7933, 0.479, 0.0013], ["O", 0.6281, 0.7411, 0.9679], ["O", 0.2877, 0.5999, 0.6673], ["Si", 0.0365, 0.655, 0.8323], ["O", 0.0182, 0.9628, 0.9274], ["Si", 0.2741, 0.5211, 0.7088], ["O", 0.5479, 0.5076, 0.6692], ["O", 0.835, 0.3052, 0.4574], ["O", 0.8867, 0.8774, 0.9925], ["O", 0.8242, 0.1907, 0.6638], ["O", 0.5236, 0.7342, 0.6879], ["O", 0.6968, 0.2098, 0.8912], ["O", 0.5749, 0.463, 0.5725], ["Si", 0.2363, 0.4794, 0.8427], ["O", 0.5465, 0.1529, 0.7608], ["O", 0.0535, 0.7037, 0.5315], ["O", 0.5693, 0.3031, 0.702], ["O", 0.9531, 0.5413, 0.832], ["O", 0.6061, 0.603, 0.4568], ["Si", 0.2317, 0.0335, 0.5561], ["O", 0.9358, 0.1703, 0.9014], ["Ti", 0.6649, 0.8281, 0.7908], ["O", 0.3459, 0.951, 0.8759], ["O", 0.7994, 0.0532, 0.5982], ["O", 0.915, 0.0469, 0.7165], ["O", 0.5614, 0.2765, 0.949], ["O", 0.6918, 0.0339, 0.7021], ["Si", 0.6205, 0.2687, 0.7463], ["Si", 0.3262, 0.0729, 0.9021], ["O", 0.0448, 0.8913, 0.672], ["O", 0.2066, 0.1369, 0.8868], ["O", 0.8882, 0.8943, 0.5361], ["Ti", 0.9998, 0.5252, 0.694], ["O", 0.7582, 0.2273, 0.7387], ["O", 0.8315, 0.1464, 0.8314], ["O", 0.4678, 0.0476, 0.4774], ["O", 0.1402, 0.4737, 0.7128], ["O", 0.4458, 0.9974, 0.6922], ["Si", 0.6055, 0.6373, 0.6653], ["O", 0.1771, 0.6073, 0.8237], ["Ti", 0.069, 0.55, 0.5195], ["Si", 0.5585, 0.6708, 0.8617], ["O", 0.3332, 0.9462, 0.5391], ["O", 0.1908, 0.1179, 0.5185], ["O", 0.3026, 0.8285, 0.7327], ["Si", 0.0576, 0.8792, 0.7973], ["O", 0.7232, 0.7039, 0.7639], ["Ti", 0.279, 0.7372, 0.7752], ["O", 0.454, 0.1375, 0.8993], ["O", 0.3984, 0.8568, 0.9742], ["Si", 0.8708, 0.278, 0.504], ["O", 0.2247, 0.563, 0.9512], ["O", 0.0289, 0.7023, 0.9659], ["O", 0.3346, 0.4216, 0.8137], ["Si", 0.4783, 0.3854, 0.6773], ["Si", 0.6064, 0.7027, 0.4929], ["O", 0.6541, 0.1316, 0.4526], ["Ti", 0.4076, 0.8435, 0.6908], ["O", 0.2863, 0.1227, 0.5898], ["O", 0.645, 0.6256, 0.8963], ["O", 0.0137, 0.2599, 0.505], ["Si", 0.5886, 0.1081, 0.4965], ["Ti", 0.0726, 0.1107, 0.9207], ["O", 0.7582, 0.5471, 0.9558], ["O", 0.8166, 0.7587, 0.9248], ["O", 0.7285, 0.768, 0.4813], ["Ti", 0.6547, 0.335, 0.5557], ["O", 0.2181, 0.4957, 0.5112], ["O", 0.1206, 0.3969, 0.8509], ["O", 0.4413, 0.4724, 0.4874], ["O", 0.1502, 0.7441, 0.6121], ["O", 0.3508, 0.916, 0.4331], ["O", 0.3632, 0.3765, 0.9805], ["Si", 0.8523, 0.0058, 0.8314], ["O", 0.6138, 0.7847, 0.8399], ["O", 0.9584, 0.4318, 0.6523], ["Ti", 0.4969, 0.4151, 0.8219], ["O", 0.0041, 0.0318, 0.4783], ["Ti", 0.2997, 0.6895, 0.6222], ["Si", 0.9714, 0.9158, 0.7134], ["Si", 0.9874, 0.4405, 0.8652], ["Si", 0.8084, 0.6861, 0.7252], ["Si", 0.5466, 0.6025, 0.5786], ["O", 0.4952, 0.7893, 0.4874], ["O", 0.7343, 0.6493, 0.6852], ["O", 0.4055, 0.6279, 0.585], ["Si", 0.0861, 0.1458, 0.4879], ["O", 0.3888, 0.7612, 0.8118], ["O", 0.3087, 0.5155, 0.8834], ["O", 0.6426, 0.0032, 0.524], ["O", 0.0259, 0.6633, 0.671], ["O", 0.2993, 0.5993, 0.7486], ["O", 0.5763, 0.2304, 0.5214], ["O", 0.3501, 0.3417, 0.5487], ["Si", 0.5588, 0.2384, 0.9019], ["O", 0.8734, 0.8128, 0.718], ["O", 0.7958, 0.3703, 0.5317], ["O", 0.4357, 0.6185, 0.9519], ["O", 0.8234, 0.1494, 0.5187], ["O", 0.7746, 0.9433, 0.7964], ["O", 0.5937, 0.3668, 0.7805], ["O", 0.2381, 0.7271, 0.9051], ["Si", 0.712, 0.6691, 0.9364], ["Si", 0.3359, 0.6205, 0.9169], ["O", 0.1892, 0.8482, 0.8148], ["Si", 0.3253, 0.4043, 0.5054], ["O", 0.02, 0.4763, 0.5653], ["O", 0.034, 0.7173, 0.8759], ["O", 0.5393, 0.5641, 0.8302], ["Si", 0.8, 0.1264, 0.7061], ["O", 0.5218, 0.3364, 0.8684], ["O", 0.9343, 0.2433, 0.5966], ["Ti", 0.0863, 0.64, 0.9222], ["O", 0.4283, 0.3223, 0.6366], ["O", 0.0664, 0.9113, 0.7502], ["O", 0.8762, 0.3534, 0.8641], ["O", 0.0756, 0.1923, 0.9679], ["O", 0.2988, 0.3065, 0.4707], ["Ti", 0.3177, 0.2789, 0.5981], ["O", 0.5501, 0.8905, 0.7596], ["O", 0.114, 0.6285, 0.4442], ["O", 0.6051, 0.662, 0.539], ["O", 0.1328, 0.1645, 0.4415], ["O", 0.8194, 0.9525, 0.8749], ["O", 0.118, 0.9558, 0.5686], ["O", 0.9386, 0.7971, 0.6087], ["O", 0.3665, 0.4138, 0.7065], ["O", 0.8967, 0.5758, 0.7326], ["O", 0.9914, 0.9782, 0.8228], ["O", 0.277, 0.041, 0.9477], ["O", 0.4315, 0.7058, 0.8831], ["Ti", 0.7914, 0.0144, 0.545], ["Ti", 0.5567, 0.0237, 0.7297], ["O", 0.9673, 0.493, 0.4802], ["O", 0.352, 0.8268, 0.6402], ["O", 0.8889, 0.3676, 0.9826], ["Si", 0.8155, 0.1857, 0.6155], ["Si", 0.8299, 0.221, 0.8735], ["O", 0.2482, 0.7812, 0.4815], ["Ti", 0.3088, 0.8102, 0.8586], ["Ti", 0.015, 0.8321, 0.561], ["Si", 0.0386, 0.7767, 0.6423], ["O", 0.6147, 0.6595, 0.6171], ["O", 0.0112, 0.5024, 0.9088], ["O", 0.8872, 0.8726, 0.4364], ["O", 0.7512, 0.0073, 0.9534], ["Ti", 0.023, 0.3728, 0.6064], ["O", 0.1791, 0.3392, 0.6136], ["O", 0.9968, 0.7481, 0.7982], ["Ti", 0.8594, 0.9141, 0.9262], ["Ti", 0.3687, 0.8829, 0.4898], ["O", 0.7008, 0.2606, 0.6006]]}, "structure_after_r2scan": {"lattice_angstrom": [[11.361, 0.0, 0.0], [0.0, 11.361, 0.0], [0.0, 0.0, 33.124]], "sites_fractional": [["Ge", 0.9821, 0.9891, 0.4256], ["Ge", 0.2418, 0.2648, 0.4222], ["Ge", 0.0038, 0.5285, 0.4273], ["Ge", 0.2199, 0.7366, 0.43], ["Ge", 0.4703, 0.0102, 0.4216], ["Ge", 0.7396, 0.2336, 0.4227], ["Ge", 0.4953, 0.5087, 0.4362], ["Ge", 0.7675, 0.7827, 0.4283], ["Ge", 0.1156, 0.3922, 0.3843], ["Ge", 0.3686, 0.1455, 0.3799], ["Ge", 0.1256, 0.8797, 0.3864], ["Ge", 0.3689, 0.6285, 0.3905], ["Ge", 0.6144, 0.3786, 0.3898], ["Ge", 0.8735, 0.1229, 0.3818], ["Ge", 0.6188, 0.885, 0.388], ["Ge", 0.8619, 0.6325, 0.3863], ["Ge", 0.0013, 0.2525, 0.3426], ["Ge", 0.2495, 0.001, 0.3424], ["Ge", 0.9987, 0.7515, 0.3436], ["Ge", 0.2529, 0.5052, 0.343], ["Ge", 0.5048, 0.2584, 0.3411], ["Ge", 0.7462, 0.9975, 0.3417], ["Ge", 0.4992, 0.75, 0.3454], ["Ge", 0.7454, 0.4985, 0.3445], ["Ge", 0.125, 0.125, 0.3001], ["Ge", 0.375, 0.375, 0.3001], ["Ge", 0.125, 0.625, 0.3001], ["Ge", 0.375, 0.875, 0.3001], ["Ge", 0.625, 0.125, 0.3001], ["Ge", 0.875, 0.375, 0.3001], ["Ge", 0.625, 0.625, 0.3001], ["Ge", 0.875, 0.875, 0.3001], ["Ge", 0.0, 0.0, 0.2572], ["Ge", 0.25, 0.25, 0.2572], ["Ge", 0.0, 0.5, 0.2572], ["Ge", 0.25, 0.75, 0.2572], ["Ge", 0.5, 0.0, 0.2572], ["Ge", 0.75, 0.25, 0.2572], ["Ge", 0.5, 0.5, 0.2572], ["Ge", 0.75, 0.75, 0.2572], ["Ge", 0.125, 0.375, 0.2144], ["Ge", 0.375, 0.125, 0.2144], ["Ge", 0.125, 0.875, 0.2144], ["Ge", 0.375, 0.625, 0.2144], ["Ge", 0.625, 0.375, 0.2144], ["Ge", 0.875, 0.125, 0.2144], ["Ge", 0.625, 0.875, 0.2144], ["Ge", 0.875, 0.625, 0.2144], ["Ge", 0.0, 0.25, 0.1715], ["Ge", 0.25, 0.0, 0.1715], ["Ge", 0.0, 0.75, 0.1715], ["Ge", 0.25, 0.5, 0.1715], ["Ge", 0.5, 0.25, 0.1715], ["Ge", 0.75, 0.0, 0.1715], ["Ge", 0.5, 0.75, 0.1715], ["Ge", 0.75, 0.5, 0.1715], ["Ge", 0.125, 0.125, 0.1286], ["Ge", 0.375, 0.375, 0.1286], ["Ge", 0.125, 0.625, 0.1286], ["Ge", 0.375, 0.875, 0.1286], ["Ge", 0.625, 0.125, 0.1286], ["Ge", 0.875, 0.375, 0.1286], ["Ge", 0.625, 0.625, 0.1286], ["Ge", 0.875, 0.875, 0.1286], ["Ge", 0.004, 0.0005, 0.085], ["Ge", 0.2531, 0.2452, 0.0832], ["Ge", 0.0056, 0.4962, 0.0875], ["Ge", 0.2524, 0.7489, 0.0853], ["Ge", 0.506, 0.998, 0.0852], ["Ge", 0.7473, 0.2478, 0.0856], ["Ge", 0.5032, 0.4988, 0.0856], ["Ge", 0.7445, 0.751, 0.0864], ["Ge", 0.1235, 0.3733, 0.0421], ["Ge", 0.3864, 0.1207, 0.0389], ["Ge", 0.1372, 0.8795, 0.041], ["Ge", 0.3749, 0.6192, 0.0429], ["Ge", 0.6258, 0.3749, 0.0413], ["Ge", 0.8681, 0.1185, 0.0436], ["Ge", 0.605, 0.8542, 0.0414], ["Ge", 0.8726, 0.6166, 0.0486], ["Ge", 0.9808, 0.2589, 0.0046], ["Ge", 0.2967, 0.9641, 0.996], ["Ge", 0.9816, 0.762, 0.0119], ["Ge", 0.2628, 0.4829, 0.9991], ["Ge", 0.4785, 0.2806, 0.9965], ["Ge", 0.7579, 0.9664, 0.006], ["Ge", 0.4738, 0.7262, 0.9884], ["Ge", 0.7836, 0.4719, 0.0028], ["O", 0.611, 0.7396, 0.9629], ["O", 0.2942, 0.6015, 0.6654], ["Si", 0.0251, 0.6342, 0.8328], ["O", 0.0105, 0.9461, 0.9295], ["Si", 0.2736, 0.5162, 0.7051], ["O", 0.5588, 0.4918, 0.6657], ["O", 0.835, 0.3045, 0.4567], ["O", 0.8773, 0.8648, 0.9929], ["O", 0.8309, 0.1792, 0.6629], ["O", 0.5259, 0.7162, 0.6866], ["O", 0.6828, 0.1902, 0.8914], ["O", 0.5774, 0.4568, 0.5708], ["Si", 0.2237, 0.4586, 0.8439], ["O", 0.5429, 0.1292, 0.7569], ["O", 0.0552, 0.7018, 0.5294], ["O", 0.5644, 0.288, 0.7006], ["O", 0.9409, 0.5209, 0.8328], ["O", 0.6082, 0.6023, 0.4539], ["Si", 0.2314, 0.0315, 0.5539], ["O", 0.9207, 0.1457, 0.9017], ["Ti", 0.6607, 0.804, 0.7886], ["O", 0.3303, 0.9303, 0.8769], ["O", 0.801, 0.0472, 0.5966], ["O", 0.9166, 0.0342, 0.7169], ["O", 0.5476, 0.2605, 0.949], ["O", 0.6972, 0.0169, 0.699], ["Si", 0.614, 0.2488, 0.7447], ["Si", 0.3117, 0.0543, 0.9025], ["O", 0.0453, 0.8824, 0.6704], ["O", 0.1923, 0.1169, 0.8862], ["O", 0.8874, 0.8919, 0.5326], ["Ti", 0.0004, 0.5154, 0.6885], ["O", 0.7534, 0.2111, 0.7372], ["O", 0.8175, 0.1252, 0.8318], ["O", 0.4685, 0.0484, 0.4761], ["O", 0.1426, 0.4608, 0.7044], ["O", 0.4549, 0.9761, 0.6874], ["Si", 0.6089, 0.6241, 0.662], ["O", 0.1647, 0.5855, 0.8256], ["Ti", 0.0712, 0.5484, 0.5157], ["Si", 0.548, 0.6487, 0.8603], ["O", 0.3333, 0.9438, 0.5378], ["O", 0.192, 0.1164, 0.5165], ["O", 0.3051, 0.8207, 0.7288], ["Si", 0.047, 0.8579, 0.7966], ["O", 0.7236, 0.6837, 0.7605], ["Ti", 0.2718, 0.7335, 0.7712], ["O", 0.4405, 0.1172, 0.9], ["O", 0.3855, 0.8506, 0.9752], ["Si", 0.873, 0.2777, 0.5028], ["O", 0.2131, 0.5465, 0.951], ["O", 0.0227, 0.6927, 0.9662], ["O", 0.3204, 0.3997, 0.8142], ["Si", 0.4809, 0.376, 0.6751], ["Si", 0.608, 0.7011, 0.49], ["O", 0.6588, 0.1286, 0.4519], ["Ti", 0.4099, 0.8253, 0.6861], ["O", 0.2838, 0.1205, 0.5883], ["O", 0.6369, 0.61, 0.895], ["O", 0.0157, 0.2595, 0.5041], ["Si", 0.5901, 0.1064, 0.4948], ["Ti", 0.0612, 0.0949, 0.9216], ["O", 0.7341, 0.5367, 0.9583], ["O", 0.8092, 0.7409, 0.9259], ["O", 0.7315, 0.7656, 0.4801], ["Ti", 0.6605, 0.3304, 0.5546], ["O", 0.2196, 0.4909, 0.5078], ["O", 0.1082, 0.376, 0.8529], ["O", 0.4444, 0.4719, 0.4857], ["O", 0.1541, 0.7415, 0.61], ["O", 0.348, 0.9174, 0.4326], ["O", 0.3573, 0.369, 0.9817], ["Si", 0.842, 0.9849, 0.8312], ["O", 0.6019, 0.7604, 0.8367], ["O", 0.9542, 0.4257, 0.6467], ["Ti", 0.4828, 0.3913, 0.8212], ["O", 0.004, 0.0321, 0.477], ["Ti", 0.3023, 0.6817, 0.6178], ["Si", 0.9709, 0.9024, 0.7119], ["Si", 0.9749, 0.421, 0.8665], ["Si", 0.81, 0.6721, 0.7218], ["Si", 0.547, 0.5959, 0.575], ["O", 0.4982, 0.789, 0.4841], ["O", 0.7387, 0.6381, 0.681], ["O", 0.405, 0.6167, 0.5807], ["Si", 0.0869, 0.1454, 0.486], ["O", 0.3774, 0.747, 0.8099], ["O", 0.2987, 0.4942, 0.8842], ["O", 0.643, 0.0016, 0.5227], ["O", 0.0267, 0.6555, 0.6668], ["O", 0.2827, 0.5917, 0.7466], ["O", 0.5802, 0.2284, 0.5203], ["O", 0.3523, 0.3393, 0.5465], ["Si", 0.5449, 0.2187, 0.9024], ["O", 0.8714, 0.8008, 0.7154], ["O", 0.8008, 0.37, 0.5315], ["O", 0.421, 0.6117, 0.9523], ["O", 0.8248, 0.1498, 0.5185], ["O", 0.7658, 0.9224, 0.7957], ["O", 0.5814, 0.3416, 0.78], ["O", 0.227, 0.7082, 0.9039], ["Si", 0.6982, 0.6577, 0.9361], ["Si", 0.3236, 0.6021, 0.917], ["O", 0.1792, 0.8298, 0.814], ["Si", 0.3291, 0.4017, 0.5029], ["O", 0.0231, 0.4741, 0.5618], ["O", 0.0218, 0.7006, 0.8758], ["O", 0.5281, 0.5395, 0.8298], ["Si", 0.8016, 0.1129, 0.7046], ["O", 0.5064, 0.3139, 0.8678], ["O", 0.9404, 0.2338, 0.595], ["Ti", 0.0737, 0.625, 0.9225], ["O", 0.4284, 0.3145, 0.6347], ["O", 0.0635, 0.8865, 0.7493], ["O", 0.8643, 0.3326, 0.8658], ["O", 0.063, 0.1853, 0.9668], ["O", 0.3064, 0.3021, 0.4686], ["Ti", 0.318, 0.276, 0.5955], ["O", 0.5501, 0.8675, 0.7562], ["O", 0.1142, 0.6278, 0.4445], ["O", 0.6043, 0.6568, 0.5358], ["O", 0.1325, 0.1666, 0.44], ["O", 0.8133, 0.9286, 0.8744], ["O", 0.1171, 0.9544, 0.5666], ["O", 0.9409, 0.7941, 0.6057], ["O", 0.3724, 0.4148, 0.7044], ["O", 0.9009, 0.5636, 0.7286], ["O", 0.9808, 0.9598, 0.8206], ["O", 0.2621, 0.0301, 0.9485], ["O", 0.4201, 0.6841, 0.881], ["Ti", 0.7918, 0.0126, 0.5431], ["Ti", 0.5617, 0.0003, 0.7263], ["O", 0.967, 0.492, 0.4779], ["O", 0.3634, 0.8162, 0.6341], ["O", 0.88, 0.3625, 0.9832], ["Si", 0.8204, 0.179, 0.6143], ["Si", 0.8166, 0.1997, 0.874], ["O", 0.2505, 0.7784, 0.4806], ["Ti", 0.2973, 0.7897, 0.8578], ["Ti", 0.0136, 0.8314, 0.5574], ["Si", 0.0407, 0.7711, 0.639], ["O", 0.6116, 0.6534, 0.6142], ["O", 0.9979, 0.4867, 0.9096], ["O", 0.894, 0.8663, 0.4357], ["O", 0.7453, 0.9933, 0.9531], ["Ti", 0.0254, 0.3681, 0.602], ["O", 0.1814, 0.3403, 0.6116], ["O", 0.9863, 0.7272, 0.7983], ["Ti", 0.8517, 0.8975, 0.927], ["Ti", 0.3698, 0.881, 0.4882], ["O", 0.7074, 0.2578, 0.6002]]}, "definitions": "The barrier for holes is the channel's valence edge less the insulator's, and that for electrons is the insulator's conduction edge less the channel's. By our own rule, the glass's valence edge passes over one filled level for every 20 anions, which in oxides usually puts it 0.2 to 0.7 eV under the highest, and with nitrogen can put it further. Its conduction edge passes over up to as many empty levels that are spread over fewer than ten atoms.", "run_times": ["r²SCAN and HSE06 on the channel's crystal in our DFT code (8 atoms): 44 s on 16 vCPUs (Intel Xeon).", "melt, quench and vibrations of the glass with PET-MAD, 6 runs (111 atoms): 844 to 1,694 s each on 4 vCPUs (AMD EPYC, Intel Xeon).", "r²SCAN relaxation of the glass in our DFT code, 6 runs (111 atoms): 128 to 650 s each on 16 vCPUs (AMD EPYC).", "levels of the glass in our DFT code, once with HSE06 and twice with dielectric-dependent PBE0, 6 runs (111 atoms): 292 to 588 s each on 16 vCPUs (AMD EPYC, Intel Xeon).", "melt and quench of the insulator on the channel with PET-MAD, 10 runs (239 atoms): 868 to 1,263 s each on 16 vCPUs (AMD EPYC).", "r²SCAN relaxation of the stack in our DFT code, 10 runs (239 atoms): 219 to 522 s each on 16 vCPUs (AMD EPYC, Intel Xeon)."]}